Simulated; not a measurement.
{"formula": "Rb2Bi2(SeO3)3F2", "space_group": "Cm", "property": "piezoelectric response", "method": {"name": "r²SCAN, from the Berry phases and stresses of strained cells, the Born charges and the vibrations at Γ, at 0 K", "program": "dft", "known_error": "In our tests of r²SCAN on three crystals like wurtzite, d₃₃ was 2 to 20% from the measured one, and a soft crystal's coefficients, or those whose electrons' and atoms' parts largely cancel, can be much further off."}, "notes": ["The coefficients are the independent ones of one domain, in Voigt's notation, with x along a and y in the plane of a and b. e is for a held strain, and d for a free crystal. Both change sign in the inverted crystal.", "The values leave out spin–orbit coupling.", "The remaining notes are on the crystal's structure and ground state.", "With spin–orbit coupling a gap in r²SCAN is usually too narrow, so it needn't be nearer the real one than the gap without."], "caution": "Some of these results are doubtful; see the notes after them.", "structure": {"cell": {"a": 13.189, "b": 5.971, "c": 7.719, "beta": 92.91}, "sites": [["Rb", "2a", 0, 0, 0], ["Rb", "2a", 0.4246, 0, 0.3419], ["Bi", "2a", 0.1151, 0, 0.5226], ["Bi", "2a", 0.7115, 0, 0.1821], ["Se", "2a", 0.3088, 0, 0.8973], ["Se", "2a", 0.6117, 0, 0.7498], ["Se", "2a", 0.8432, 0, 0.5623], ["O", "2a", 0.1878, 0, 0.8135], ["O", "2a", 0.5843, 0, 0.9635], ["O", "2a", 0.9415, 0, 0.4246], ["O", "4b", 0.0378, 0.2849, 0.6683], ["O", "4b", 0.2723, 0.2842, 0.4775], ["O", "4b", 0.3092, 0.2237, 0.0357], ["F", "4b", 0.0973, 0.2522, 0.2669]], "relaxed_in": "r²SCAN", "starting_structure": "a measured one from the Crystallography Open Database"}, "values": {"largest_longitudinal_e_C_per_m2": 2.14, "largest_longitudinal_d_pC_per_N": null, "largest_shear_d_pC_per_N": null, "size_of_hydrostatic_d_pC_per_N": 16.7, "largest_longitudinal_g_mV_m_per_N": 212, "largest_thickness_coupling_k2_percent": 26.6, "largest_shear_thickness_coupling_k2_percent": 62.0, "largest_clamped_film_e31f_C_per_m2": null, "largest_harvesting_figure_GPa": null, "e_C_per_m2": {"e11": -0.71, "e12": -0.77, "e13": -0.25, "e15": -0.01, "e24": 0.07, "e26": -2.17, "e31": 0.3, "e32": 0.45, "e33": 0.12, "e35": -0.22}, "d_pC_per_N": null, "elastic_constants_GPa": {"C11": 56.8, "C12": 21.2, "C13": 26.6, "C22": 84.3, "C23": 32.8, "C33": 69.7, "C44": 29.8, "C55": 17.7, "C66": 8.2, "C15": -2.8, "C25": 1.1, "C35": 10.5, "C46": -0.3}}, "ground_state": {"method": "r²SCAN", "program": "dft", "energy_above_hull_meV_per_atom": 0, "magnetic_order": "none"}, "notes_on_the_results": {"notes": ["The longitudinal e is largest in size along (x, y, z) = (−0.62, 0.78, 0.08), at +2.14 C/m². Of that, −0.20 comes from the electrons with the atoms held, and +2.34 from the atoms' shifts.", "A plate's most nearly longitudinal thickness vibration has a coupling k² of up to 26.6%, with the plate's normal along (x, y, z) = (0.78, 0.63, −0.09). Along it, the static permittivity with the cell held is 22.1, and the stiffness against stretching is 53 GPa. A shear thickness vibration's k² is up to 62.0%, with the normal along b. Its motion is along (x, y, z) = (1.00, 0.00, 0.09), with an e of 2.16 C/m² in size and a stiffness at zero field of 8.3 GPa. The static permittivity along that normal is 38.8.", "A clamped film's transverse coefficient e₃₁,f is too unsure to count as a result, since a small error in the forces would change it by more than a quarter.", "The strain coefficients d are too unsure to count one by one, since together they would change by more than a quarter with C₁₁, C₂₂, … C₆₆ each 1 GPa stiffer and the vibrations stiffer by their likely error. Most of that change comes from the vibrations, the lowest of which is at 49 cm⁻¹. So stiffened, the largest longitudinal d would be 66.1 pC/N and the largest shear coefficient would be 158 pC/N. A plate's largest voltage coefficient g is less sensitive, and is 212 mV m/N in size, with the field along (x, y, z) = (0.84, 0.53, −0.06). The hydrostatic coefficient, which is the polarisation that an equal pressure on all sides gives, is less sensitive, and is 16.7 pC/N in size.", "Those oversensitive figures came out as follows: e₃₁,f 2.96 C/m², e₃₁,f²/ε 20.2 GPa, the largest longitudinal d 107.8 pC/N and the largest shear coefficient 265.5 pC/N.", "The remaining notes are on the crystal's structure and ground state.", "Without spin–orbit coupling, a wide gap in r²SCAN of an oxide of Bi is typically within about 10% of the measured edge of absorption."]}, "run_times": {"this_property": ["r²SCAN DFPT Γ-point phonons, permittivity and Born charges with their ground state (18 atoms, 36 k-points, further k-points of its own for the field's response): 70 s on 16 vCPUs (AMD EPYC).", "r²SCAN single point with Berry-phase polarisation, 5 runs (18 atoms, 100 k-points): 38 to 43 s each on 4 vCPUs (AMD EPYC), summing to 3.3 min.", "r²SCAN single point with Berry-phase polarisation, 4 runs (18 atoms, 100 k-points): 16 to 18 s each on 16 vCPUs (AMD EPYC), summing to 68 s.", "Together these used 50 vCPU-minutes."]}}